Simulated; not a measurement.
{"formula": "Ba4Ti2IrO10", "space_group": "Cmce", "property": "band gap", "method": {"name": "HSE06, without phonons or spin–orbit coupling", "program": "The DFT code (and the DFT code for the ground state's spin–orbit coupling)", "known_error": "In our one test on a magnet of a 4d or 5d metal HSE06's gap was about 2 eV wider than the measured one, and in 44 magnetic insulators of 3d metals it missed by 0.7 eV on average."}, "notes": ["Whether the gap is direct is judged in the zone of the magnetic cell, which is twice as large as the crystal's primitive cell and folds its bands.", "Spin–orbit coupling, which is left out, may change this gap.", "An atomic sphere holds only a third to three quarters of a 4d or 5d ion's spin.", "The remaining notes are on the crystal's structure and ground state.", "The magnetic orders were compared without spin–orbit coupling, which is strong on Ir, and can change which is lowest.", "r²SCAN can choose the wrong magnetic order, or give one to a crystal that really has none."], "caution": "Some of these results are doubtful; see the notes after them.", "values": {"band_gap_eV": 1.57, "gap_type": "indirect, but nearly direct", "least_direct_gap_eV": 1.59, "band_gap_with_spin_orbit_eV": null, "sizes_of_the_largest_moments_within_atomic_spheres_μB": {"Ir": 0.48, "O": 0.11}}, "structure": {"cell": {"a": 5.811, "b": 13.402, "c": 13.032}, "sites": [["Ba", "8f", 0, 0.0312, 0.3603], ["Ba", "8f", 0, 0.2368, 0.1059], ["Ti", "8f", 0, 0.1359, 0.8458], ["Ir", "4a", 0, 0, 0], ["O", "8e", 0.25, 0.3807, 0.25], ["O", "8f", 0, 0.0363, 0.1479], ["O", "8f", 0, 0.2307, 0.3471], ["O", "16g", 0.226, 0.1103, 0.9624]], "relaxed_in": "r²SCAN", "starting_structure": "a guess, made by putting other elements into another crystal's structure, and relaxing or resizing it with learned potentials"}, "ground_state": {"method": "r²SCAN", "program": "The DFT code, and the DFT code for spin–orbit coupling, in r²SCAN's locally collinear form", "energy_above_hull_meV_per_atom": 0, "band_gap_eV": 0.35, "band_gap_with_spin_orbit_eV": 0.55, "magnetic_order": "antiferromagnetic"}, "notes_on_the_results": {"notes": ["HSE06 can hold up moments and open a false gap in a compound of a 4d or 5d metal that is really a metal, as many ruthenates and molybdates are.", "HSE06 with spin–orbit coupling isn't set up here for magnets. The change that the coupling makes in r²SCAN would leave a gap of 1.77 eV, but what it does to this partly filled shell there needn't hold in HSE06.", "The remaining notes are on the crystal's structure and ground state.", "Spin–orbit coupling takes the ground state's largest spin moment from 0.45 to 0.12 μB.", "The two runs' gaps are 0.56 eV with the coupling and 0.36 eV without it, and the gap that is given adds that change to the ground state's own. With the coupling, single spins ended up to 90° from their starting order and axis, so its changes include that.", "With spin–orbit coupling, Ir's spin density can point many ways within each atom, and r²SCAN has no unique form for that. The run with it takes the locally collinear form, which follows the spin's direction at each point. The gap and Ir's spin can depend strongly on that choice, and on the code. The projected form, which is the DFT code's default and takes only the spin along one axis, tends to give narrower gaps, and the multicollinear form wider ones. None is known to be the most accurate."]}, "run_times": {"this_property": ["HSE06 single point with band energies (68 atoms, 6 k-points, bands at 2 k-points, spin-polarised): 3.2 min on 32 vCPUs (AMD EPYC)."]}}